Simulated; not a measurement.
{"formula": "PtSe2", "space_group": "R-3m", "property": "Seebeck coefficient against doping and temperature", "of": {"carriers": "holes"}, "method": {"name": "Boltzmann equation at a constant relaxation time, on HSE06's bands with spin–orbit coupling, as our own script fitted them to its levels and r²SCAN's", "program": "The DFT code and BoltzTraP2 26.3.1", "known_error": "In our tests on 16 doped crystals with gaps under 1 eV in r²SCAN, it missed 66 measured coefficients by 20 μV/K in the median, and nine in ten by under 70."}, "notes": ["BoltzTraP2 interpolated the bands from 505 k-points that symmetry leaves distinct, and misses further points near the edges by about 1 meV.", "Each mass is that of one parabolic band with as many holes and the same conductivity or Seebeck coefficient. Those are of the holes alone, and count the undoped crystal's own among them.", "The values without an axis are for grains of all orientations side by side.", "While one sign of carrier conducts, the coefficient depends on how the relaxation time changes with energy, and not on its length. The second set of values has scattering in proportion to the density of states, which in doped crystals missed measurements by more, nearly always falling short, and sometimes had the wrong sign.", "The highest power factor is sought among the dopings of 10¹⁷ to 10²¹ per cm³ that give the coefficient the carriers' own sign, and leave the Fermi level within 0.5 eV of the gap.", "Doping only moves the Fermi level in the static crystal's bands, which is crude at 10²¹ per cm³. Phonon drag and polarons are left out, and whether the crystal can be so doped or so heated isn't calculated."], "caution": "Some of these results are doubtful; see the notes after them.", "structure": {"cell": {"a": 3.692, "c": 17.276}, "sites": [["Pt", "3a", 0, 0, 0], ["Se", "6c", 0, 0, 0.2568]], "relaxed_in": "r²SCAN+rVV10", "starting_structure": "a calculated one from the Open Quantum Materials Database"}, "values": {"net_doping_per_cm3": [1e+18, 1e+19, 1e+20, 1e+21], "seebeck_coefficient_microvolt_per_K": {"300 K": [552, 354, 161, 39], "600 K": [586, 428, 233, 75], "900 K": [-136, 363, 278, 106]}, "seebeck_coefficient_with_scattering_by_density_of_states_microvolt_per_K": {"300 K": [538, 339, 144, 22], "600 K": [571, 401, 204, 44], "900 K": [18, 370, 241, 65]}, "seebeck_coefficient_by_axis_microvolt_per_K": {"a": {"300 K": [597, 398, 197, 47], "600 K": [602, 466, 268, 87], "900 K": [-207, 362, 308, 122]}, "c": {"300 K": [531, 332, 138, 24], "600 K": [572, 397, 201, 49], "900 K": [-18, 364, 241, 72]}}, "conductivity_over_relaxation_time_1e18_per_ohm_m_s": {"300 K": [0.033, 0.33, 3.3, 32], "600 K": [0.034, 0.33, 3.3, 31], "900 K": [0.21, 0.37, 3.2, 30]}, "conductivity_over_relaxation_time_by_axis_1e18_per_ohm_m_s": {"a": {"300 K": [0.016, 0.16, 1.9, 32], "600 K": [0.023, 0.22, 2.4, 31], "900 K": [0.2, 0.3, 2.7, 31]}, "c": {"300 K": [0.067, 0.66, 6.1, 33], "600 K": [0.055, 0.54, 5.0, 31], "900 K": [0.23, 0.5, 4.3, 29]}}, "undoped_seebeck_coefficient_microvolt_per_K": {"600 K": -326, "900 K": -247}, "undoped_seebeck_coefficient_with_scattering_by_density_of_states_microvolt_per_K": {"600 K": -176, "900 K": -90}, "undoped_seebeck_coefficient_by_axis_microvolt_per_K": {"a": {"600 K": -463, "900 K": -310}, "c": {"600 K": -103, "900 K": -133}}, "undoped_conductivity_over_relaxation_time_1e18_per_ohm_m_s": {"600 K": 0.011, "900 K": 0.22}, "undoped_conductivity_over_relaxation_time_by_axis_1e18_per_ohm_m_s": {"a": {"600 K": 0.01, "900 K": 0.22}, "c": {"600 K": 0.013, "900 K": 0.24}}, "undoped_carriers_of_each_sign_per_cm3": {"600 K": 1.1e+17, "900 K": 2.2e+18}, "fermi_level_below_the_valence_band_top_eV": {"300 K": [-0.11, -0.05, 0.02, 0.24], "600 K": [-0.26, -0.15, -0.01, 0.23], "900 K": [-0.36, -0.25, -0.07, 0.22]}, "conductivity_mass_in_electron_masses": {"300 K": [0.86, 0.86, 0.86, 0.88], "600 K": [0.86, 0.86, 0.86, 0.9], "900 K": [0.88, 0.88, 0.88, 0.93]}, "seebeck_mass_in_electron_masses": {"300 K": [1.6, 1.6, 1.5, 1.3], "600 K": [1.4, 1.4, 1.4, 1.3], "900 K": [1.3, 1.3, 1.3, 1.3]}, "highest_power_factor_over_relaxation_time_1e10_W_per_m_K2_s": {"300 K": 8.5, "600 K": 21, "900 K": 36}, "doping_at_that_power_factor_per_cm3": {"300 K": 1e+20, "600 K": 3e+20, "900 K": 5e+20}, "seebeck_coefficient_at_that_power_factor_microvolt_per_K": {"300 K": 158, "600 K": 144, "900 K": 146}, "gap_of_these_bands_eV": 0.76}, "ground_state": {"method": "r²SCAN+rVV10", "program": "dft", "energy_above_hull_meV_per_atom": 10, "magnetic_order": "none"}, "notes_on_the_results": {"notes": ["The bands are r²SCAN's, corrected by a fit to HSE06's own levels at 64 k-points. Near the edges the fit misses a point that is left out of it by about 2 meV, on average.", "The bands have a gap of 0.76 eV, against a gap of 0.47 eV in r²SCAN with spin–orbit coupling.", "Within 0.3 eV of their top, the valence bands have maxima at Γ (one valley).", "The undoped crystal's own electrons and holes change the coefficient by 10 μV/K or more up to 10¹⁸ per cm³ at 600 K and up to 10¹⁹ at 900 K, and the second set's often at heavier doping and lower temperature too. Those values, of which some even have their sign reversed, hang on the gap, and on giving electrons and holes the same relaxation time.", "The undoped values hang on the gap, and the coefficient above all on the assumption that electrons and holes have the same relaxation time. At 300 K the gap is too wide for the sums to give them.", "The remaining notes are on the crystal's structure and ground state.", "The crystal lies 10 meV per atom above another structure of this formula, a measured one (COD 1539198) in space group P-3m1.", "In r²SCAN+rVV10, a gap as narrow as this crystal's is often half the real one, or less."]}, "run_times": {"this_property": ["r²SCAN single point, 2 runs (3 atoms): 5 s (196 k-points) and 5 s (675 k-points) on 4 vCPUs (AMD EPYC).", "r²SCAN single point with band energies, 3 runs (3 atoms, 338 k-points): from 5 s (bands at 11 k-points) to 8 s (bands at 214 k-points) on 4 vCPUs (AMD EPYC), summing to 19 s.", "r²SCAN+SOC single point with band energies, 5 runs (3 atoms, 256 k-points): from 5 s (bands at 16 k-points) to 10 s (bands at 130 k-points) on 4 vCPUs (AMD EPYC), summing to 38 s.", "r²SCAN+SOC single point with band energies (3 atoms, 256 k-points, bands at 216 k-points): 14 s on 16 vCPUs (AMD EPYC).", "Gaussian-process model of a hybrid's correction to the bands, 3 runs: 1 to 2 s each on 4 vCPUs (AMD EPYC), summing to 5 s.", "HSE06+SOC single point with band energies, 2 runs (3 atoms, 108 k-points, light settings): 34 s (bands at 28 k-points) and 36 s (bands at 20 k-points) on 16 vCPUs (AMD EPYC).", "BoltzTraP2, band interpolation and Boltzmann transport (3 atoms, 5 bands, 505 irreducible k-points): 11 s on 4 vCPUs (AMD EPYC).", "BoltzTraP2, band interpolation and search for valleys (3 atoms, 5 bands, 505 irreducible k-points): 7 s on 4 vCPUs (AMD EPYC).", "Together these used 28 vCPU-minutes."]}}